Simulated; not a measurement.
{"formula": "In7AlAs8", "space_group": "F-43m", "property": "point defect", "of": {"defect": "As on Al's site"}, "method": {"name": "HSE06 supercell at one k-point, with the atoms held where r²SCAN+rVV10 left them after a search in PBEsol, and corrected for its size", "program": "VASP 6.6.1, with our DFT code for the band gap and the permittivities, and pydefect 0.10.1 for the correction", "known_error": "This sort of defect wasn't checked systematically, but donors' levels deeper than 0.1 eV were 0.3 eV from measured ones on average, and anion vacancies' 0.5 eV."}, "notes": ["Only the nearest neighbours are listed, so longer bonds may be left out."], "caution": "Some of these results are doubtful; see the notes after them.", "values": {"host_band_gap_eV": 0.69, "stable_charges": [2, 1, 0], "further_charges_may_be_stable": true, "transition_levels": [{"charges": "+2/+1", "above_valence_band_eV": 0.23, "below_conduction_band_eV": 0.47}, {"charges": "+1/0", "above_valence_band_eV": 0.52, "below_conduction_band_eV": 0.17}]}, "structure": {"cell": {"a": 12.055}, "sites": [["In", "4a", 0, 0, 0], ["In", "24g", 0.0007, 0.25, 0.25], ["Al", "4b", 0.5, 0.5, 0.5], ["As", "16e", 0.3804, 0.3804, 0.3804], ["As", "16e", 0.875, 0.875, 0.875]], "relaxed_in": "r²SCAN+rVV10", "starting_structure": "an ordered model of a disordered alloy, made by putting other elements into a structure from the Materials Project or the Crystallography Open Database and relaxing it with the learned potential PET-OMat"}, "ground_state": {"method": "r²SCAN+rVV10", "program": "our DFT code", "energy_above_hull_meV_per_atom": 8, "magnetic_order": "none"}, "notes_on_the_results": {"notes": ["Charges from +2 to 0 were calculated, in a supercell of 64 atoms whose images lie 12.1 Å apart. There, at one mean-value k-point, away from Γ, VASP relaxed seven defect structures with PBEsol, and then, with r²SCAN+rVV10, the best at each charge that the defect held. A relaxation stops, often at its first step in the second functional, once it is predicted to gain under 4 meV more in the first or 8 meV in the second, and that gain is counted. One that runs out of steps may have up to 50 meV left. The size correction (after Kumagai and Oba) uses a static permittivity of 13.7, from our DFT code's perturbation theory with r²SCAN. That functional gives this crystal a direct gap of only 0.43 eV, so the permittivity is a rough one, from a coarse k-mesh that avoids the points of high symmetry.", "VASP then ran HSE06 on three of the defect's structures and on the perfect cell, with the atoms held. Those are the states that were stable in r²SCAN or might become so, and the hybrid hasn't tested any other charge. The valence-band top is the perfect cell's highest level, moved by r²SCAN's step from its k-point to the true top, and the gap of 0.7 eV is HSE06's by our DFT code.", "As the Fermi level rises through the gap, the defect's charge goes from +2 to +1, then 0. (+2/+1) lies 0.23 eV above the valence-band top and 0.47 eV below the conduction-band bottom. (+1/0) lies 0.52 eV above the valence-band top and 0.17 eV below the conduction-band bottom. No negative state was found to be stable in the gap.", "Counting from the valence-band top, the study from r²SCAN+rVV10's energies, in the same gap, has (+2/+1) at 0.07 eV; (+1/0) at 0.39 eV.", "At a charge of +2, it has 4 As at 2.51 Å, where Al had 4 As at 2.50 Å. At a charge of +1, with one unpaired electron and 70% of the atoms' spin on five As, it has 4 As at 2.54 to 2.57 Å, where Al had 4 As at 2.50 Å. At a charge of 0, it has 4 As at 2.57 to 2.62 Å, where Al had 4 As at 2.50 Å.", "No run was made at a negative charge, since the search stops where PBEsol shows no level of the defect's own for more electrons, so such a state isn't ruled out. That near the valence-band top, and at so high a charge, (+2/+1) may not lie in the gap at all, given the error of the correction for the cell's size. Not every starting structure settled in the search for a distortion that traps an electron at a charge of +2, so a lower state at a charge of +1 may have been missed.", "The remaining notes are on the crystal's structure and ground state.", "In r²SCAN+rVV10, a gap as narrow as this crystal's is often half the real one, or less."]}, "run_times": {"this_property": ["Our DFT code, r²SCAN single point, 2 runs (16 atoms): 6 s (3×3×3 k-mesh) and 12 s (5×5×5 k-mesh) on 4 vCPUs (AMD EPYC).", "Our DFT code, r²SCAN single point with band energies (16 atoms, 4×4×4 k-mesh, bands at 32 k-points): 15 s on 16 vCPUs (AMD EPYC).", "Our DFT code, r²SCAN single point with band energies, 2 runs (16 atoms, 4×4×4 k-mesh): 10 s (bands at 2 k-points) and 15 s (bands at 4 k-points) on 4 vCPUs (AMD EPYC).", "Our DFT code, HSE06 single point (16 atoms, 4×4×4 k-mesh): 91 s on 16 vCPUs (AMD EPYC).", "Our DFT code, r²SCAN DFPT permittivity and Born charges with their ground state (16 atoms, 3×3×3 k-mesh): 1.9 min on 16 vCPUs (AMD EPYC).", "Our DFT code, r²SCAN DFPT Γ-point phonons with their ground state (16 atoms, 3×3×3 k-mesh): 11 min on 16 vCPUs (AMD EPYC).", "pydefect, finite-size charge corrections, 7 runs: 2 to 3 s each on 4 vCPUs, summing to 18 s.", "Its runs, timed or not, include those on the perfect crystal, and the semilocal search for the defect's structures."]}}